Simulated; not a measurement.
{"fragment": "CH3F", "formula": "CH3F", "face": "Ir(211)", "about": "Part of a network of reactions for the thermal atomic layer deposition of Ir on itself. The slab was cut from the crystal at rev-vdW-DF2's lattice (a = 3.859 Å), and is 8.5 Å thick, with its lowest 50% of atoms held. It has (111) terraces three atoms wide, between (100) steps. In rev-vdW-DF2's tests of this slab with Cl, CO and an adatom, a finer k-mesh than the energies' moved an energy of adsorption by up to 0.008 eV (0.4%), a wider cell (where the site was the same) by 0.009 eV (0.5%), and more held layers by 0.02 eV (1.2%), where the percentages are of those energies' mean size.", "method": "Plane-wave PAW DFT. rev-vdW-DF2 made the structures and vibrations, from starts that learned potentials proposed, and r²SCAN+rVV10, optB88-vdW and RPBE are single points on those structures. optB88-vdW is close kin to rev-vdW-DF2, so their agreement shows little, and RPBE has no dispersion, so it binds large fragments too weakly. A star marks what is adsorbed. Each fragment is alone in its cell on a clean face, where a film that grows is crowded and rough. Energies are electronic, with no zero-point energy unless they say so. The slab is Ir72, with its lowest 36 atoms held, in a cell of 1.09 nm² by 25 Å, with a dipole correction. Its k-mesh is 2×2 shifted for structures and 3×3 shifted for energies, which are extrapolated from a Gaussian smearing of 0.2 eV. Each energy had a search for lower electronic states. rev-vdW-DF2's also tested for a magnet, and the other methods have spin only where it found one. Free molecules and solids were relaxed in rev-vdW-DF2 too, in cells and meshes of their own, and each method has one cutoff for them and the slab. Atoms count as bonded within 1.22 times the sum of their covalent radii plus 0.1 Å, and hollows of different stacking aren't told apart. Wavenumbers are with the slab held still, so by the reduced mass the stretch of a bond to one of its atoms is too low, by up to about half where that atom is much the lighter.", "search": "The learned potential PET-MAD relaxed 40 starts, which were made by docking it at random sites. It then tried 16 changes to the lowest. Another learned potential relaxed 96 more starts. DFT relaxed 5 of the proposed structures.", "known_errors": ["Against 9 binding energies of H, O and small molecules on Ru, Rh and Ir, derived from measurements, the mean absolute error was 0.33 eV (29% of the mean size) in rev-vdW-DF2, 0.49 (43%) in r²SCAN+rVV10, 0.33 (29%) in optB88-vdW and 0.29 (25%) in RPBE. In rev-vdW-DF2, all of them were too strong. RPBE's error is mostly that of NH₃ and two alkanes, which it binds too weakly or not at all. In rev-vdW-DF2, 7 differences between them of over 0.2 eV (0.61 on average) were 25% off, and 100% had the right sign. So rev-vdW-DF2 missed our pass mark (0.2 eV and 25%, with differences under 50% off and 85% right in sign). Trends between faces are barely tested. No measured case had a halogen, a precursor or a large ligand, or was on Mo or a compound.", "A random 75 early fragments were searched again, about three times as hard and from another seed. In rev-vdW-DF2 that found a state over 0.1 eV lower (3% of a mean formation energy) in 6 of them, by at most 0.8 eV. The larger ones among them had had about 50 to 65 starts on PET-MAD, where later ones have 112."], "adsorption_energy_eV": {"reaction": "CH3F(g) → CH3F*", "rev-vdW-DF2": -0.34, "r²SCAN+rVV10": -0.49, "optB88-vdW": -0.39, "RPBE": 0.09, "range": "0.58 eV, 177% of their mean size (0.15 eV without RPBE)", "signs": "differ, but only by RPBE's"}, "formation_energy_eV": {"reaction": "CH4(g) + HF(g) → CH3F* + H2(g)", "rev-vdW-DF2": 0.78, "r²SCAN+rVV10": 0.71, "optB88-vdW": 0.69, "RPBE": 1.3, "range": "0.61 eV, 70% of their mean size (0.09 eV without RPBE)", "signs": "agree"}, "desorption": {"about": "Whole, by detailed balance with an ideal gas, assuming that every collision sticks with no barrier, on 15 sites a nm². It may react sooner. The adsorbate's atoms vibrate harmonically on a rigid slab, with imaginary modes and those under 50 cm⁻¹ raised to that, which understates the entropy of what is loosely bound.", "°C": [200, 300, 400], "rev-vdW-DF2_zero_point_change_on_adsorbing_eV": 0.03, "free_energy_of_adsorption_at_10_Pa_eV": {"rev-vdW-DF2": [0.69, 0.89, 1.09], "r²SCAN+rVV10": [0.54, 0.73, 0.93], "optB88-vdW": [0.64, 0.84, 1.04]}, "log10_rate_constant_per_s": {"rev-vdW-DF2": [11.5, 11.9, 12.2], "r²SCAN+rVV10": [9.8, 10.6, 11.0], "optB88-vdW": [11.0, 11.5, 11.8], "range": [1.7, 1.3, 1.2]}, "unbound_at_this_structure_or_too_weakly_bound_for_a_rate_in": ["RPBE"]}, "in_rev-vdW-DF2": {"bonded": "no bond to the slab", "bonds_to_the_slab_Å": "none, and the nearest contact is 2.47 Å", "own_bonds_Å": {"C1–H2": 1.1, "C1–H3": 1.1, "C1–H4": 1.1, "C1–F5": 1.43}, "bader_charge_e": 0.0, "bader_charges_e": {"C1": 0.48, "H2": 0.05, "H3": 0.05, "H4": 0.05, "F5": -0.63}, "work_function_eV": {"clean": 5.53, "with_it": 5.05}, "largest_move_of_a_slab_atom_Å": 0.03, "wavenumbers_cm-1": "35 44 56 105 118 160 911 1140 1142 1417 1423 1428 2955 3054 3067", "poses_and_their_eV_above_it_on_the_structures_mesh": [["no bond to the slab", 0.0], ["no bond to the slab", 0.03]], "structure_Å": "C1 0.00 0.00 2.62; H2 0.08 0.10 3.71; H3 -0.44 0.89 2.16; H4 0.96 -0.24 2.16; F5 -0.88 -1.10 2.38"}, "run_times": ["a search for a fragment's poses with the learned potential PET-MAD (77 atoms): 382 s on 16 vCPUs (Intel Xeon).", "relaxations with a learned potential, and not DFT (77 atoms): 16 s on one shared H100.", "rev-vdW-DF2 relaxation of a slab, 6 runs (72 to 77 atoms): 37 to 493 s each on 16 vCPUs (AMD EPYC, Intel Xeon).", "rev-vdW-DF2 single point on a slab, with a search for lower electronic states, 3 runs (72 to 77 atoms): 23 to 429 s each on 16 vCPUs (AMD EPYC).", "r²SCAN+rVV10 single point on a slab, with a search for lower electronic states, 2 runs (72 to 77 atoms): 120 to 244 s each on 16 vCPUs (AMD EPYC).", "optB88-vdW single point on a slab, with a search for lower electronic states, 2 runs (72 to 77 atoms): 48 to 112 s each on 16 vCPUs (AMD EPYC, Intel Xeon).", "RPBE single point on a slab, with a search for lower electronic states, 2 runs (72 to 77 atoms): 37 to 71 s each on 16 vCPUs (AMD EPYC, Intel Xeon).", "rev-vdW-DF2 force constants of an adsorbate by finite differences in the DFT code (77 atoms): 1,115 s on 16 vCPUs (Intel Xeon)."]}